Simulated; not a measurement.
{"formula": "(NH4)2Cu3(PO3F)4", "space_group": "P2_1/c", "property": "relaxed structure and formation energy", "method": {"name": "r²SCAN+rVV10", "program": "dft", "known_error": "On layered crystals in our tests, it missed measured formation enthalpies by 0.08 eV per atom and volumes by 1.9% on average. Its competing phases and elements may have used any of our builds. Put on one zero, their energies agreed within 0.13 meV per atom in nine of ten, but about one magnetic run in fifty ended in another state."}, "notes": ["The hull is built from a list of measured and predicted phases of these elements, in the same method. Most of those were relaxed by a learned potential and then loosely by DFT, which in a few left the potential's cell as it was.", "In our tests the cohesive energies of 22 transition metals missed by 0.4 eV per atom on average, and a compound carries its elements' errors in proportion.", "The formation energy leaves out zero-point energy, which matters with so much hydrogen, and in our tests those of compounds rich in N–H bonds lay 0.06 to 0.19 eV per atom below their measured enthalpies.", "A label such as H1 counts that element's sites, in the structure's order.", "Our list of phases has no other structure of this formula, so none was compared.", "r²SCAN binds monovalent Cu in oxides too weakly against divalent Cu and the metal, by about 0.1 eV for each Cu atom in our test against measurement. So it makes Cu₂O unstable against CuO and Cu, though the real one is stable.", "Without a U, the gap in r²SCAN+rVV10 of a compound with moments on an open d shell can be several times too narrow.", "r²SCAN+rVV10 can choose the wrong magnetic order, or give one to a crystal that really has none."], "structure": {"cell": {"a": 7.679, "b": 9.453, "c": 9.111, "beta": 95.11}, "sites": [["N", "4e", 0.3723, 0.0404, 0.323], ["H", "4e", 0.2872, 0.1115, 0.3642], ["H", "4e", 0.3149, 0.004, 0.2226], ["H", "4e", 0.3807, 0.5434, 0.8948], ["H", "4e", 0.4905, 0.0853, 0.3068], ["Cu", "2a", 0, 0, 0], ["Cu", "4e", 0.1175, 0.645, 0.1818], ["P", "4e", 0.1084, 0.1916, 0.615], ["P", "4e", 0.3248, 0.6776, 0.4811], ["O", "4e", 0.0317, 0.161, 0.1465], ["O", "4e", 0.0535, 0.08, 0.7164], ["O", "4e", 0.0926, 0.1634, 0.4502], ["O", "4e", 0.2277, 0.5632, 0.5586], ["O", "4e", 0.275, 0.6728, 0.0231], ["O", "4e", 0.3285, 0.6579, 0.3165], ["F", "4e", 0.312, 0.2095, 0.6506], ["F", "4e", 0.4827, 0.1563, 0.9514]], "relaxed_in": "r²SCAN+rVV10", "before_relaxation": {"source": "a measured one from the Crystallography Open Database", "space_group": "P2_1/c", "cell": {"a": 7.825, "b": 9.494, "c": 9.117, "beta": 94.87}, "sites": [["N", "4e", 0.3743, 0.0414, 0.3218], ["H", "4e", 0.301, 0.117, 0.354], ["H", "4e", 0.329, 0.01, 0.239], ["H", "4e", 0.376, 0.528, 0.879], ["H", "4e", 0.475, 0.075, 0.306], ["Cu", "2a", 0, 0, 0], ["Cu", "4e", 0.1153, 0.6418, 0.1811], ["P", "4e", 0.1088, 0.1916, 0.6145], ["P", "4e", 0.3201, 0.678, 0.4802], ["O", "4e", 0.0337, 0.1622, 0.1454], ["O", "4e", 0.0579, 0.0817, 0.7184], ["O", "4e", 0.0913, 0.1593, 0.452], ["O", "4e", 0.2237, 0.5644, 0.5585], ["O", "4e", 0.2702, 0.6731, 0.0217], ["O", "4e", 0.3219, 0.6566, 0.3161], ["F", "4e", 0.3082, 0.2104, 0.6474], ["F", "4e", 0.4912, 0.157, 0.9536]]}}, "values": {"formation_energy_eV_per_atom": -1.655, "energy_above_hull_meV_per_atom": 0, "cohesive_energy_eV_per_atom": 4.46, "band_gap_eV": 1.58, "gap_is_direct": true, "least_direct_gap_eV": 1.58, "density_g_per_cm3": 3.12, "volume_Å3_per_atom": 9.98, "magnetic_order": "antiferromagnetic", "kind_of_order_is_decided_in_this_method": true, "net_moment_μB_per_formula_unit": 0.0, "dimensions_of_bonding": 2, "is_polar": false, "nearest_neighbours_Å": {"N–H": 1.02, "P–O": 1.49, "P–F": 1.56, "Cu–O": 1.88}, "neighbours": {"N": "4 H (1 at 1.02, 2 at 1.03 and 1 at 1.04 Å)", "H1, H3 and H4": "1 N at 1.02 to 1.03 Å, facing 1 O at 1.82 to 1.99 Å (N–H···O 151 to 155°)", "H2": "1 N at 1.04 Å, facing 1 O at 1.71 Å (N–H···O 177°)", "Cu1": "4 O (2 at 1.88 and 2 at 2.02 Å) [CuO₄ square]", "Cu2": "5 O at 1.93 to 2.21 Å [distorted CuO₅ square pyramid]", "P1 and P2": "3 O at 1.49 to 1.55 Å and 1 F at 1.56 to 1.58 Å", "O1": "1 P at 1.55 Å and 2 Cu at 2.02 and 2.03 Å", "O2 and O5": "1 P at 1.49 to 1.52 Å and 1 Cu at 1.98 to 2.21 Å (P–O–Cu 119 to 121°)", "O3, O4 and O6": "1 P at 1.51 to 1.52 Å and 1 Cu at 1.88 to 1.95 Å (P–O–Cu 123 to 128°)", "F1 and F2": "1 P at 1.56 to 1.58 Å"}, "shortest_distances_of_other_pairs_Å": {"Cu–Cu": 3.4}, "lowest_mixture_of_other_formulas": [{"formula": "NH4HPO3F", "space_group": "P-1", "share_of_atoms": 0.444, "formation_energy_eV_per_atom": -1.442, "structure_is_from": "the Materials Project"}, {"formula": "Cu2P2O7", "space_group": "C2/c", "share_of_atoms": 0.296, "formation_energy_eV_per_atom": -1.849, "structure_is_from": "the Materials Project"}, {"formula": "PNH3F5", "space_group": "P2_1/c", "share_of_atoms": 0.135, "formation_energy_eV_per_atom": -1.989, "structure_is_from": "the Materials Project"}, {"formula": "Cu2(PO4)F", "space_group": "C2/c", "share_of_atoms": 0.108, "formation_energy_eV_per_atom": -1.742, "structure_is_from": "the Materials Project"}, {"formula": "Cu", "share_of_atoms": 0.01}, {"formula": "N2", "space_group": "P4_2/mnm", "share_of_atoms": 0.007, "formation_energy_eV_per_atom": -0.047, "structure_is_from": "the Materials Project"}], "energy_above_that_mixture_meV_per_atom": -10}, "measured": ["Measured at 120 K: a = 7.825 Å, b = 9.494 Å, c = 9.117 Å and β = 94.87° (Williams et al., Dalton Transactions, 2012; COD 7020048). The relaxed volume is 2.4% smaller. In the measured cell, the relaxed fractional coordinates put every atom but H within 0.07 Å of its measured place, and every H within 0.21 Å. A measured place of H is often rough, above all where it was found with X-rays, which hardly see H and put it too near the atom that it is bonded to.", "Measured: volume 10.22 Å³/atom (120 K, diffraction)."], "notes_on_the_results": {"notes": ["DFT reaches this structure both by itself and after a learned potential has taken the relaxation's first steps. No distortion of lower symmetry was looked for, except any that an order of spins or orbitals brings, so the crystal may be unstable against one.", "Through its 4 O, Cu1 shares corners with 2 Cu (Cu–O–Cu 114°) and 4 P. Through its 5 O, Cu2 shares corners with 1 Cu (Cu–O–Cu 114°) and 5 P. Through its 3 O and 1 F, P1 shares corners with 4 Cu. Through its 3 O and 1 F, P2 shares corners with 3 Cu. That count leaves out N.", "The strongest bonds, judged by their lengths, form layers and separate NH₄ groups, and the shortest contact between those is H–O at 1.71 Å. Between atoms other than H it is F–F at 2.65 Å.", "The formation energy is relative to N₂ molecules, H₂ molecules, fcc Cu, black P (measured enthalpies usually start from red P or else from white P, which lies higher), O₂ molecules and F₂ molecules.", "The relaxed crystal is itself among the listed phases, one from the Materials Project, and the Materials Project or the COD lists a sample in its space group.", "The band gap is direct, at a point near k = (0.02, 0.11, −0.13). The conduction bands are as low at the zone-boundary point k = (0.5, 0, −0.5), to within 0.01 eV. Here k is in the reciprocal axes of the conventional cell."]}, "run_times": {"relaxation_and_ground_state": ["The learned potential PET-MAD, first guess at the structure, which DFT may not use (66 atoms): 33 s on 4 vCPUs (AMD EPYC).", "r²SCAN+rVV10 single point, 24 runs: from 12 s (66 atoms, 16 k-points, light settings) to 30 s (132 atoms, 8 k-points, spin-polarised, light settings) on 16 vCPUs (AMD EPYC), summing to 7.9 min.", "r²SCAN+rVV10 relaxation, 5 runs (66 atoms, spin-polarised): from 39 s (12 k-points, 8 steps) to 2.1 min (60 k-points, 8 steps) on 16 vCPUs (AMD EPYC), summing to 6.0 min.", "r²SCAN+rVV10 single point with band energies, 2 runs (66 atoms, 60 k-points, spin-polarised): 2.1 min (bands at 92 k-points) and 2.2 min (bands at 96 k-points) on 16 vCPUs (AMD EPYC).", "Together these used 4.9 vCPU-hours."]}}